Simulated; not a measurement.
{"formula": "La2Ga2Al", "space_group": "C2/m", "property": "orbital make-up of the electronic states", "method": {"name": "r²SCAN, with Löwdin's projections of the states", "program": "our DFT code", "known_error": "In our tests on 61 crystals, our DFT code and VASP agreed within 0.05 eV on a centre and 1 point on a share nine times in ten, but another choice of orbitals often changes a share by 10 to 60% of itself, and typically moves a centre by 0.1 eV, or by 0.3 for an early metal's d and 0.7 for a metal's p."}, "notes": ["Our DFT code projects the states on free atoms' orbitals, made orthogonal by Löwdin's method, and our own script averages over energy, so counts and shares are approximate.", "A shell's centre is the mean energy of the middle 80% of its filled states, over all its element's atoms, and its marks are the means around their 10% and 90% points. Its count includes its share of the bonds, so a formally empty shell has one too.", "Energies are from the Fermi level, and states are counted down to −12 eV, or −17 for La 5d, Ga 4s, Ga 4p and Al 3p. A shell may have gaps between its marks, so its centre is a mean and needn't be a level. Weight in a distant band can pull a mark far out, and the centre too.", "Densities of states are of both spins, and are converged to about 5%, except beside narrow peaks and in dips. Those at the Fermi level are averaged over about 0.1 eV, so beside a steep edge they take in its tail.", "The rest of the states lies in shells that aren't named, such as most elements' outer s, or in no orbital, as between the atoms. Most metals' empty p shells aren't projected on, so their neighbours' counts and shares take in part of that weight.", "The d shell of La is wide enough to take in part of the neighbours' states, so its weight in the filled states and at the Fermi level can be too high.", "The f shell of La is empty in the free atom, so its count is mixed in from other states, and its weight in the filled states and at the Fermi level depends much on the projection.", "The remaining notes are on the crystal's structure and ground state.", "r²SCAN can give a metal moments that are too large, or that the real one lacks, and can choose the wrong order."], "values": {"filled_shells": {"La 5d": {"electrons_per_atom": 2.1, "centre_eV": -1.7, "lower_mark_eV": -5.9, "upper_mark_eV": -0.3}, "La 4f": {"electrons_per_atom": 0.1, "centre_eV": -1.24, "lower_mark_eV": -4.1, "upper_mark_eV": -0.2}, "Ga 4s": {"electrons_per_atom": 1.1, "centre_eV": -6.13, "lower_mark_eV": -7.9, "upper_mark_eV": -2.8}, "Ga 4p": {"electrons_per_atom": 2.2, "centre_eV": -1.92, "lower_mark_eV": -5.4, "upper_mark_eV": -0.5}, "Al 3p": {"electrons_per_atom": 2.0, "centre_eV": -2.86, "lower_mark_eV": -7.0, "upper_mark_eV": -0.8}}, "states_at_the_fermi_level_per_eV_per_atom": 0.46, "mean_states_per_eV_per_atom_in_ranges_from_the_fermi_level": {"−1.5 to 0 eV": 0.75, "−0.3 to 0 eV": 0.56, "0 to 0.3 eV": 0.53, "0 to 1.5 eV": 0.66}, "shares_at_the_fermi_level_percent": {"La 5d": 57, "Ga 4p": 24, "La 4f": 6, "Al 3p": 5, "Ga 4s": 2, "the rest": 6}, "states_at_the_fermi_level_per_eV_per_atom_of_its_element": {"La 5d": 0.66, "La 4f": 0.066, "Ga 4s": 0.026, "Ga 4p": 0.28, "Al 3p": 0.13}}, "structure": {"cell": {"a": 11.643, "b": 4.5, "c": 10.906, "beta": 118.04}, "sites": [["La", "4i", 0.0002, 0, 0.1682], ["La", "4i", 0.1852, 0, 0.6006], ["Ga", "4i", 0.343, 0, 0.9373], ["Ga", "4i", 0.4864, 0, 0.6148], ["Al", "4i", 0.2892, 0, 0.1537]], "relaxed_in": "r²SCAN", "starting_structure": "a calculated one from the Alexandria database"}, "ground_state": {"method": "r²SCAN", "program": "our DFT code", "energy_above_hull_meV_per_atom": 27, "magnetic_order": "antiferromagnetic"}, "notes_on_the_results": {"notes": ["Within 1.5 eV of the Fermi level the density of states, per eV and atom and averaged over about 0.1 eV, is highest (1.04) at −0.85 eV. It stays above half of that from −2.18 to −0.12 eV, which reaches beyond those 1.5 eV. Within 1.5 eV of the Fermi level it is lowest (0.46) at −0.05 eV."]}, "run_times": {"this_property": ["Our DFT code, r²SCAN single point with density of states (20 atoms, 243 k-points, 1,024-point k-mesh for the density of states, spin-polarised): 4.8 min on 16 vCPUs (AMD EPYC)."]}}